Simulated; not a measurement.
{"formula": "Cu2B2Se3S", "space_group": "C2", "property": "phonon spectrum", "method": {"name": "harmonic phonons by finite displacements in r²SCAN", "program": "The DFT code for the forces and phonopy 4.13 for the interpolation, with our own scripts for the force constants and sums", "known_error": "In our tests of r²SCAN on insulators without moments, the highest optical frequency at Γ, without any longitudinal shift, was typically 1.3% from the measured one (91 crystals) and the entropy at 298 K 1.2% (62), with nine in ten within about 6 and 4%, but one soft polar mode was 30% too low."}, "notes": ["The force constants are from frozen waves at 9 distinct wavevectors, on a superlattice that is at least 10 Å across.", "The LO–TO splitting is from Born charges and ε∞ found by perturbation theory with r²SCAN.", "The optical frequencies at Γ are without the shift of the longitudinal modes.", "The sums over the modes are given whether or not the crystal survives to each temperature, and leave out anharmonicity and thermal expansion.", "An instability between the calculated wavevectors could be missed, as could a weak one to a uniform strain.", "The Debye temperature is that of a Debye spectrum with the same mean frequency, and can lie far from the usual one, which rests on the sound waves.", "The dispersion's lines are in the reciprocal axes of the conventional cell, and run from Γ up to the wave that doubles the primitive cell. A point with * is interpolated, which is least sure for the lowest branches, and can make a real mode imaginary. At ζ = 0 the longitudinal modes have their shift for that direction.", "Wavevectors q are in the reciprocal axes of the conventional cell.", "The remaining notes are on the crystal's structure and ground state.", "r²SCAN puts Cu's and Ag's filled d levels too high, so such a compound's gap is typically 0.6 to 1.1 eV too narrow, and can close."], "structure": {"cell": {"a": 10.737, "b": 5.263, "c": 5.166, "beta": 117.81}, "sites": [["Cu", "4c", 0.1166, 0, 0.8531], ["B", "4c", 0.1214, 0.4779, 0.3818], ["Se", "2a", 0, 0.6847, 0], ["Se", "4c", 0.2494, 0.233, 0.2929], ["S", "2b", 0, 0.29, 0.5]], "relaxed_in": "r²SCAN", "starting_structure": "a calculated one from the Open Quantum Materials Database"}, "values": {"has_imaginary_modes": false, "highest_frequency_cm-1": 657, "optical_frequencies_at_gamma_cm-1": [78, 89, 117, 139, 164, 170, 215, 218, 221, 224, 230, 234, 315, 319, 330, 492, 522, 541, 578, 597, 614], "highest_longitudinal_frequency_at_gamma_cm-1": 630, "frequencies_at_zone_boundary_cm-1": {"q = (1, 0, 1/2)": [68, 86, 96, 106, 119, 127, 146, 157, 182, 191, 194, 197, 230, 234, 240, 292, 320, 326, 501, 508, 556, 593, 606, 627], "q = (1/2, 1/2, 0)": [72, 82, 100, 102, 116, 126, 145, 164, 176, 186, 192, 203, 213, 231, 246, 302, 319, 333, 498, 535, 547, 576, 588, 643], "q = (0, 0, 1/2)": [76, 81, 97, 97, 118, 125, 163, 166, 173, 177, 195, 195, 198, 241, 243, 310, 326, 328, 516, 520, 543, 585, 597, 627], "q = (1, 0, 0)": [78, 84, 91, 96, 107, 112, 155, 163, 184, 201, 201, 203, 216, 221, 230, 282, 321, 332, 500, 509, 551, 582, 640, 657], "q = (1/2, 1/2, 1/2)": [78, 79, 86, 90, 99, 99, 148, 160, 184, 194, 204, 214, 217, 227, 238, 311, 314, 335, 522, 541, 571, 589, 597, 614]}, "dispersion_cm-1": {"(ζ, 0, 0)": {"ζ = 0": [0, 0, 0, 78, 89, 117, 139, 164, 170, 215, 218, 221, 224, 230, 234, 316, 319, 330, 512, 522, 552, 578, 598, 614], "ζ = 1/4*": [29, 30, 45, 80, 90, 117, 139, 163, 170, 213, 216, 219, 221, 231, 234, 311, 318, 331, 512, 517, 549, 582, 605, 621], "ζ = 1/2*": [54, 56, 81, 86, 93, 114, 142, 160, 172, 209, 211, 213, 219, 231, 233, 299, 319, 332, 509, 511, 548, 584, 621, 637], "ζ = 3/4*": [72, 75, 90, 93, 103, 113, 155, 157, 178, 201, 206, 207, 217, 226, 231, 287, 320, 332, 503, 510, 550, 583, 635, 651], "ζ = 1": [78, 84, 91, 96, 107, 112, 155, 163, 184, 201, 201, 203, 216, 221, 230, 282, 321, 332, 500, 509, 551, 582, 640, 657]}, "(0, ζ, 0)": {"ζ = 0": [0, 0, 0, 78, 89, 118, 139, 166, 170, 215, 218, 222, 224, 230, 234, 315, 319, 330, 492, 525, 541, 581, 597, 630], "ζ = 1/4*": [50, 58, 79, 83, 97, 119, 141, 156, 168, 202, 207, 212, 222, 238, 241, 313, 317, 331, 492, 538, 539, 573, 593, 633], "ζ = 1/2*": [81, 83, 91, 106, 115, 127, 149, 157, 165, 191, 191, 204, 219, 237, 239, 304, 319, 331, 498, 532, 548, 579, 586, 643], "ζ = 3/4*": [80, 92, 93, 102, 109, 111, 152, 167, 181, 195, 198, 206, 210, 229, 231, 289, 321, 331, 506, 517, 547, 574, 624, 653], "ζ = 1": [78, 84, 91, 96, 107, 112, 155, 163, 184, 201, 201, 203, 216, 221, 230, 282, 321, 332, 500, 509, 551, 582, 640, 657]}, "(0, 0, ζ)": {"ζ = 0": [0, 0, 0, 78, 89, 117, 139, 164, 172, 215, 218, 221, 224, 230, 234, 316, 319, 330, 504, 522, 541, 578, 610, 614], "ζ = 1/8*": [28, 34, 48, 81, 90, 119, 139, 165, 169, 209, 213, 219, 223, 232, 236, 317, 318, 330, 506, 521, 541, 576, 609, 619], "ζ = 1/4*": [51, 63, 84, 87, 98, 121, 142, 164, 166, 199, 203, 212, 216, 237, 240, 314, 322, 329, 512, 519, 544, 571, 610, 623], "ζ = 3/8*": [68, 83, 85, 99, 114, 124, 154, 162, 167, 190, 194, 203, 205, 240, 242, 311, 325, 328, 517, 517, 545, 575, 606, 625], "ζ = 1/2": [76, 81, 97, 97, 118, 125, 163, 166, 173, 177, 195, 195, 198, 241, 243, 310, 326, 328, 516, 520, 543, 585, 597, 627]}}, "density_of_states": {"bin_width_cm-1": 40, "percent_of_modes": [0, 6, 18, 7, 12, 17, 2, 8, 5, 0, 0, 0, 5, 7, 6, 6, 1]}, "mean_frequency_cm-1": 279, "mean_frequency_by_element_cm-1": {"Cu": 135, "B": 532, "Se": 191, "S": 321}, "debye_temperature_of_the_mean_frequency_K": 534, "widest_gap_cm-1": 157, "branch_groups": [{"branches": 6, "range_cm-1": [0, 129], "kinetic_energy_percent": {"Cu": 62, "Se": 32}}, {"branches": 9, "range_cm-1": [139, 246], "kinetic_energy_percent": {"Se": 71, "Cu": 24}}, {"branches": 3, "range_cm-1": [282, 335], "kinetic_energy_percent": {"S": 72, "Se": 16}}, {"branches": 6, "range_cm-1": [492, 657], "kinetic_energy_percent": {"B": 90}}], "zero_point_energy_meV_per_atom": 51.8, "vibrational_free_energy_meV_per_atom": {"50 K": 51, "100 K": 49, "200 K": 36, "298 K": 13, "600 K": -93, "1000 K": -292}, "vibrational_entropy_J_per_K_mol_atoms": {"50 K": 2.2, "100 K": 7.6, "200 K": 17.7, "298 K": 25.5, "600 K": 41.2, "1000 K": 53.6}, "isochoric_heat_capacity_J_per_K_mol_atoms": {"50 K": 4.8, "100 K": 11.2, "200 K": 17.8, "298 K": 20.8, "600 K": 23.7, "1000 K": 24.5}, "isochoric_specific_heat_at_298_K_J_per_g_K": 0.399, "mean_on_site_force_constant_N_per_m": {"Cu": 82, "B": 189, "Se": 204, "S": 221}, "rms_displacement_along_one_axis_at_298_K_Å": {"Cu": 0.102, "B": 0.08, "Se": 0.073, "S": 0.074}, "rms_displacement_along_one_axis_at_0_K_Å": {"Cu": 0.048, "B": 0.058, "Se": 0.037, "S": 0.045}, "rms_displacement_by_axis_at_298_K_Å": {"Cu": {"a": 0.104, "b": 0.097, "c": 0.103}, "B": {"a": 0.079, "b": 0.081, "c": 0.08}, "Se": {"a": 0.076, "b": 0.071, "c": 0.072}, "S": {"a": 0.07, "b": 0.074, "c": 0.073}}}, "ground_state": {"method": "r²SCAN", "program": "dft", "energy_above_hull_meV_per_atom": 43, "magnetic_order": "none"}, "notes_on_the_results": {"notes": ["The zone's boundary is listed only where a wave doubles the cell. The softest mode there has 55% of its kinetic energy on Se and 43% on Cu."]}, "run_times": {"this_property": ["r²SCAN single point, 27 runs (8 atoms, 192 k-points): 18 to 27 s each on 4 vCPUs (AMD EPYC), summing to 10 min.", "r²SCAN single point, 136 runs: from 9 s (16 atoms, 96 k-points) to 52 s (32 atoms, 48 k-points) on 16 vCPUs, summing to 45 min.", "r²SCAN DFPT permittivity and Born charges with their ground state (8 atoms, 135 k-points, further k-points of its own for the field's response): 26 s on 16 vCPUs (AMD EPYC).", "phonopy, phonon spectrum and thermal properties from given force constants (8 atoms): 4 s on 4 vCPUs (Intel Xeon).", "phonopy, phonon density of states from given force constants (8 atoms): 4 s on 4 vCPUs (Intel Xeon).", "phonopy, phonon dispersion from given force constants (8 atoms): 2 s on 4 vCPUs (Intel Xeon).", "Together these used 13 vCPU-hours."]}}